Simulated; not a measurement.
{"material": "amorphous Zr₅₆Si₂₈Al₁₁Hf₅ oxide", "family": "amorphous high-κ oxides", "design": {"base": "Zr", "second": "Hf", "second_percent": 5, "third": "Si", "third_percent": 28, "fourth": "Al", "fourth_percent": 11, "nitrogen": 0}, "nominal_atomic_percent": {"Al": 3.74, "Hf": 1.7, "O": 66.04, "Si": 9.51, "Zr": 19.02}, "method": "One cell of this glass, which learned potentials quenched from the melt and DFT then relaxed. One cell's values scatter about the glass's. Springs kept the hot anions from pairing. So fast a quench leaves more disorder than a real glass has, and the composition may really crystallise or unmix. VASP then calculated the cells in r²SCAN+rVV10 at one k-point, without spin. A cell counts as relaxed if no force is over 0.15 eV/Å. A learned potential proposes how the ions follow a strain or a field, and directions in which it slides are pinned. That can leave one cell's modulus a fifth too high. The moduli are Voigt's averages, an upper bound. Neighbours are counted within 1.32 times the cation's usual distance to its three nearest anions, and their means are over the cations. The mean bond length averages each kind of bond's median. The formation energy is from the elements' crystals and molecules, whose runs had their own cutoff and k-meshes, with no correction. The electrons' responses are plain r²SCAN's. The spectrum is of independent electrons on a finer mesh, with the empty bands raised by HSE06's shift. Tauc's line is fitted where α is 30,000 to 200,000 per cm, and no gap is given where it ends well below the cells' lowest transitions. The index is at 633 nm, from ε∞ in a finite field, with that spectrum's dispersion.", "check_against_measurements": {"summary": "Against measurements on dense films and bulk glasses of oxides and oxynitrides, this method's mean error, and its root-mean-square error in a change, were: density 1% low and 5% (45 cases); Young's modulus 18% low and 21% (29 cases); index 1% high and 3% (34 cases); dielectric constant κ 3% low and 37% (76 cases); Tauc gap 13% low and 23% (31 cases, and 1 with no value). Over amorphous materials of all sorts, they were 1% high and 2% for 50 bond lengths, and 1% high and 13% for 53 coordination numbers. No formation energy or thermal conductivity was compared.", "properties": {"density": {"bar": "met", "least_change_taken_as_resolved": "12%"}, "Young's modulus": {"bar": "missed, with an error in a change of 21% (23% among films), against a bar of 11% and 64% for predicting no change", "least_change_taken_as_resolved": "26%"}, "refractive index": {"bar": "missed, with an error in a change of 4.1% among films, against a bar of 3.5% and 19% for predicting no change", "least_change_taken_as_resolved": "7%"}, "dielectric constant κ": {"bar": "missed, with an error in a change of 37% (45% among films), against a bar of 15% and 90% for predicting no change", "least_change_taken_as_resolved": "57%"}, "Tauc gap": {"bar": "missed, with an error in a change of 23%, against a bar of 9% and 39% for predicting no change", "least_change_taken_as_resolved": "26%"}, "mean bond length": {"bar": "missed, with an error in a change of 2.7% among films, against a bar of 2% and 22% for predicting no change", "least_change_taken_as_resolved": "4%"}, "mean coordination number": {"bar": "missed, with an error in a change of 13% (15% among films), against a bar of 10% and 69% for predicting no change", "least_change_taken_as_resolved": "17%"}}}, "known_limit": "In the comparison with measurements, five of nine films with much La or Zr had a calculated κ of 1.6 to 1.8 times the measured one, though two of LaLuO₃ had a third too little. So a rise in κ that comes from adding either may not be real.", "atoms_in_the_cell": {"Al": 4, "Hf": 1, "O": 66, "Si": 10, "Zr": 19}, "density_g_per_cm3": 4.321, "youngs_modulus_gpa": 110.752, "mean_coordination": 5.412, "mean_bond_length_angstrom": 1.999, "formation_energy_ev_per_atom": -3.366, "static_dielectric_constant": 12.686, "refractive_index": 1.914, "tauc_gap_ev": 5.352, "bulk_modulus_gpa": 87.03, "shear_modulus_gpa": 42.997, "electronic_dielectric_constant": 3.563, "hse06_gap_between_levels_at_gamma_ev": 5.139, "failures": [], "structure_from_the_learned_potential": {"cubic_cell_side_angstrom": 10.903, "positions_angstrom": {"Al": [[8.428, 0.05, 4.537], [3.621, 7.773, 0.236], [5.954, 8.935, 5.333], [1.181, 5.729, 4.568]], "Hf": [[10.426, 5.681, 7.87]], "O": [[8.71, 1.755, 4.169], [0.328, 6.817, 3.439], [1.956, 10.898, 0.447], [3.436, 3.992, 6.893], [4.392, 9.357, 6.014], [9.498, 7.145, 1.194], [10.288, 0.994, 0.202], [7.122, 8.603, 1.163], [10.415, 8.69, 5.656], [3.288, 4.389, 9.776], [10.162, 1.935, 8.823], [4.312, 9.411, 0.685], [2.228, 9.335, 2.683], [3.615, 10.348, 9.029], [2.212, 8.109, 4.884], [4.394, 6.651, 1.281], [7.08, 10.286, 5.528], [8.324, 7.521, 10.027], [4.373, 3.256, 4.691], [9.907, 10.357, 3.836], [8.428, 5.823, 7.098], [7.6, 3.153, 10.123], [10.856, 9.587, 1.635], [6.346, 0.797, 7.604], [1.813, 8.201, 0.342], [9.41, 4.613, 9.271], [6.551, 2.363, 5.456], [5.319, 5.334, 5.987], [5.297, 4.125, 1.461], [8.056, 4.244, 4.037], [5.92, 8.682, 8.206], [9.839, 4.458, 1.262], [0.893, 2.148, 5.259], [3.353, 6.848, 7.032], [5.336, 9.041, 3.67], [8.373, 6.829, 3.727], [5.813, 0.761, 0.604], [1.021, 3.022, 10.631], [5.756, 5.872, 3.394], [5.565, 3.482, 8.201], [9.881, 7.753, 8.15], [0.194, 4.022, 7.075], [6.358, 2.42, 2.942], [3.569, 2.37, 0.677], [8.469, 2.188, 1.377], [2.857, 5.391, 4.572], [1.578, 10.604, 4.866], [1.675, 8.744, 7.414], [0.183, 4.332, 3.998], [0.816, 0.592, 7.27], [2.713, 1.731, 9.364], [0.091, 9.768, 9.442], [0.858, 6.367, 6.226], [7.046, 5.989, 1.061], [2.285, 2.999, 3.106], [6.891, 7.647, 5.964], [7.658, 10.736, 2.83], [3.87, 7.238, 9.492], [6.281, 5.957, 8.649], [0.055, 1.869, 2.739], [9.051, 0.424, 6.412], [0.556, 6.334, 9.502], [4.206, 0.527, 3.059], [8.342, 3.142, 7.013], [3.339, 1.07, 6.118], [8.271, 9.654, 7.928]], "Si": [[3.936, 4.633, 5.459], [5.569, 5.717, 1.803], [7.934, 7.305, 0.69], [1.525, 9.543, 1.232], [2.004, 7.53, 6.401], [2.623, 3.055, 10.367], [7.426, 2.733, 4.144], [0.832, 2.834, 3.725], [1.753, 0.894, 5.948], [7.564, 10.833, 7.059]], "Zr": [[3.447, 9.919, 4.273], [9.755, 3.122, 10.744], [7.06, 5.903, 4.89], [10.103, 2.378, 6.883], [4.158, 2.543, 2.801], [0.376, 8.883, 3.892], [9.626, 0.605, 2.075], [0.762, 0.834, 9.635], [3.995, 8.715, 8.057], [7.518, 4.274, 8.391], [7.559, 7.588, 8.04], [5.048, 2.236, 6.705], [10.57, 7.834, 10.228], [6.012, 9.975, 1.982], [9.63, 5.625, 2.811], [10.436, 9.579, 7.367], [3.894, 0.355, 10.697], [6.637, 2.603, 0.838], [4.314, 5.332, 8.322]]}}, "structure_relaxed_by_dft": {"cubic_cell_side_angstrom": 10.886, "positions_angstrom": {"Al": [[8.407, 0.051, 4.535], [3.623, 7.756, 0.244], [5.934, 8.926, 5.331], [1.176, 5.707, 4.547]], "Hf": [[10.423, 5.679, 7.857]], "O": [[8.709, 1.75, 4.153], [0.33, 6.796, 3.426], [1.961, 0.014, 0.452], [3.418, 3.97, 6.878], [4.378, 9.335, 6.029], [9.472, 7.14, 1.221], [10.274, 0.985, 0.185], [7.094, 8.595, 1.175], [10.392, 8.659, 5.64], [3.307, 4.394, 9.777], [10.161, 1.938, 8.803], [4.305, 9.399, 0.668], [2.225, 9.338, 2.684], [3.488, 10.304, 9.013], [2.218, 8.105, 4.868], [4.386, 6.648, 1.31], [7.064, 10.27, 5.537], [8.31, 7.507, 10.025], [4.378, 3.25, 4.682], [9.867, 10.32, 3.812], [8.419, 5.824, 7.064], [7.593, 3.152, 10.093], [10.837, 9.555, 1.609], [6.322, 0.802, 7.611], [1.827, 8.192, 0.34], [9.403, 4.617, 9.249], [6.548, 2.344, 5.447], [5.31, 5.315, 6.014], [5.276, 4.121, 1.479], [8.045, 4.235, 4.032], [5.915, 8.708, 8.228], [9.825, 4.447, 1.252], [0.879, 2.141, 5.238], [3.34, 6.841, 7.029], [5.311, 9.038, 3.68], [8.361, 6.828, 3.751], [5.813, 0.755, 0.573], [1.034, 3.003, 10.613], [5.746, 5.856, 3.436], [5.559, 3.48, 8.177], [9.862, 7.739, 8.149], [0.217, 4.015, 7.066], [6.358, 2.407, 2.927], [3.576, 2.355, 0.67], [8.455, 2.177, 1.356], [2.856, 5.389, 4.559], [1.527, 10.57, 4.846], [1.646, 8.725, 7.392], [0.173, 4.316, 3.983], [0.827, 0.597, 7.255], [2.746, 1.747, 9.329], [0.099, 9.756, 9.426], [0.852, 6.354, 6.2], [7.038, 5.976, 1.097], [2.288, 2.989, 3.108], [6.861, 7.643, 5.982], [7.625, 10.733, 2.834], [3.887, 7.215, 9.484], [6.289, 5.956, 8.647], [0.054, 1.857, 2.709], [9.034, 0.43, 6.399], [0.58, 6.335, 9.482], [4.217, 0.516, 3.028], [8.339, 3.15, 6.973], [3.334, 1.025, 6.018], [8.271, 9.647, 7.932]], "Si": [[3.928, 4.625, 5.45], [5.557, 5.709, 1.843], [7.913, 7.302, 0.707], [1.534, 9.537, 1.229], [1.997, 7.518, 6.377], [2.634, 3.057, 10.348], [7.418, 2.723, 4.134], [0.82, 2.824, 3.7], [1.73, 0.881, 5.915], [7.55, 10.823, 7.066]], "Zr": [[3.433, 9.927, 4.294], [9.738, 3.1, 10.719], [7.078, 5.895, 4.93], [10.101, 2.379, 6.86], [4.16, 2.539, 2.785], [0.364, 8.862, 3.87], [9.601, 0.589, 2.057], [0.783, 0.826, 9.609], [3.987, 8.698, 8.055], [7.517, 4.269, 8.364], [7.544, 7.59, 8.044], [5.03, 2.235, 6.681], [10.564, 7.829, 10.227], [5.983, 9.979, 1.994], [9.606, 5.617, 2.797], [10.427, 9.552, 7.349], [3.894, 0.357, 10.657], [6.622, 2.599, 0.821], [4.321, 5.33, 8.311]]}}, "run_times": ["melt and quench on the learned potential PET-MAD-S 1.6 (with VASP's single points, to correct its pressure), 6 runs (98 to 103 atoms): 4,787 to 11,280 s each on 4 vCPUs (AMD EPYC).", "r²SCAN+rVV10 relaxation in VASP, 6 runs (98 to 103 atoms): 162 to 861 s each on 16 vCPUs (AMD EPYC, Intel Xeon).", "r²SCAN response to a field in VASP, 4 runs (100 to 103 atoms): 1,357 to 2,155 s each on 16 vCPUs (AMD EPYC, Intel Xeon).", "r²SCAN+rVV10 force constants in VASP, 4 runs (100 to 103 atoms): 536 to 729 s each on 16 vCPUs (AMD EPYC).", "r²SCAN+rVV10 elastic constants in VASP, 6 runs (98 to 103 atoms): 678 to 1,284 s each on 16 vCPUs (AMD EPYC, Intel Xeon).", "HSE06 levels in VASP, 4 runs (100 to 103 atoms): 208 to 253 s each on 16 vCPUs (AMD EPYC, Intel Xeon).", "r²SCAN optical spectrum in VASP, 4 runs (100 to 103 atoms): 611 to 1,001 s each on 16 vCPUs (AMD EPYC, Intel Xeon)."]}